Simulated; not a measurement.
{"step": "CHC* → CH* + C*", "face": "HfSi(210)", "about": "Part of a network of reactions for the thermal atomic layer deposition of HfSi on itself. The slab was cut from the crystal at rev-vdW-DF2's lattice (a = 6.878, b = 3.778, c = 5.234 Å), and is 6.0 Å thick, with its lowest 42% of atoms held and Si outermost. In rev-vdW-DF2 it had the lowest surface energy of 39 endings of 9 low-index faces that aren't polar, each in its smallest cell, at chemical potentials midway between those of the film's equilibria with its two neighbouring solids. In rev-vdW-DF2's tests of this slab with Cl, CO and an adatom, a finer k-mesh than the energies' moved an energy of adsorption by up to 0.004 eV (0.2%), a wider cell (where the site was the same) by 0.009 eV (0.5%), and more held layers by 0.07 eV (4.1%), where the percentages are of those energies' mean size.", "method": "Plane-wave PAW DFT in our DFT code. rev-vdW-DF2 made the structures and vibrations, from starts that learned potentials proposed, and r²SCAN+rVV10, optB88-vdW and RPBE are single points on those structures. optB88-vdW is close kin to rev-vdW-DF2, so their agreement shows little, and RPBE has no dispersion, so it binds large fragments too weakly. A star marks what is adsorbed. Each fragment is alone in its cell on a clean face, where a film that grows is crowded and rough. Energies are electronic, with no zero-point energy unless they say so. The slab is Hf24Si24, with its lowest 20 atoms held, in a cell of 1.07 nm² by 22.5 Å, with a dipole correction. Its k-mesh is 2×2 shifted for structures and 3×3 for energies, which are extrapolated from a Gaussian smearing of 0.2 eV. Each energy had a search for lower electronic states. rev-vdW-DF2's also tested for a magnet, and the other methods have spin only where it found one. Wavenumbers are with the slab held still, so by the reduced mass the stretch of a bond to one of its atoms is too low, by up to about half where that atom is much the lighter. Reactants and products are each at their lowest found, and apart, from runs that aren't among those timed here. Atoms count as bonded within 1.22 times the sum of their covalent radii plus 0.1 Å, and hollows of different stacking aren't told apart.", "search": "The learned potential PET-MAD began 18 scans and 40 guesses with the bonds half made, and refined the lowest, which it also tried at 24 other places. Another learned potential climbed from 32 copies of the lowest tops. DFT tried 3 of the lowest paths, and a lower one may exist. Moves between sites and conformers are taken to be faster than the step. One calculator jumped between all these structures, which is the likely cause of any warning on its trajectory's energy.", "known_errors": ["Against 15 barriers of small molecules on Ru, Rh, Ir and NiAl, derived from measurements (three are those of functionals that match molecular beams, one of them RPBE), the mean absolute error was 0.41 eV (46% of the mean size) in rev-vdW-DF2, 0.50 (55%) in r²SCAN+rVV10, 0.35 (39%) in optB88-vdW and 0.16 (18%) in RPBE. On average rev-vdW-DF2 put the 7 from the gas 0.56 eV (77%) too low, the 5 splittings on the surface 0.29 eV (31%) too low and the 3 recombinations 0.28 eV (22%) too high. In rev-vdW-DF2, 29 differences between them of over 0.2 eV (0.87 on average) were 58% off, and 86% had the right sign. So rev-vdW-DF2 missed our pass mark (0.2 eV and 25%, with differences under 50% off and 85% right in sign). RPBE met it. Trends between faces are barely tested. No measured case had a halogen, a precursor or a large ligand, or was on Mo or a silicide.", "A random 162 steps were searched again on PET-MAD alone, about three times as hard and from another seed. In rev-vdW-DF2 its top was over 0.1 eV lower (about 14% of a typical barrier) in 24, and that much higher in 11. Only 10 of the lower ones were converged saddles that lead to the products, and those were at most 0.5 eV lower.", "As a test of the program alone, VASP made r²SCAN+rVV10 single points on the same structures for 1099 steps of smaller fragments without spin. Its barriers differed from our DFT code's by a mean 0.004 eV (0.6% of their mean size), and by at most 0.03."], "outcome": "The top is a saddle that was converged on DFT's forces, with a negative curvature along its mode. DFT relaxations from its two sides gave the structures before and after it. Those could stop at 0.05 eV/Å, so either may be a shelf and no true minimum.", "top_above_the_reactants_eV": {"rev-vdW-DF2": 1.55, "r²SCAN+rVV10": 1.78, "optB88-vdW": 1.46, "RPBE": 1.77, "range": "0.32 eV, 20% of their mean size (0.32 eV without RPBE)"}, "reaction_energy_eV": {"rev-vdW-DF2": 0.26, "r²SCAN+rVV10": 0.36, "optB88-vdW": 0.14, "RPBE": 0.42, "range": "0.28 eV, 95% of their mean size (0.22 eV without RPBE)", "signs": "agree"}, "rates": {"about": "By transition-state theory, at kT/h over the highest in free energy of the top and the two sides, with no tunnelling, diffusion or count of equivalent paths. Where two fragments meet, a constant is per site, and is to be multiplied by both coverages. The adsorbate's atoms vibrate harmonically on a rigid slab, with imaginary modes and those under 50 cm⁻¹ raised to that, which understates the entropy of what is loosely bound.", "°C": [200, 300, 400], "forward": {"rev-vdW-DF2_zero_point_change_to_the_top_eV": -0.07, "rev-vdW-DF2_prefactor_over_the_top_at_300_°C_per_s": "1.1e+13", "log10_rate_constant_per_s": {"rev-vdW-DF2": [-2.9, 0.0, 2.0], "r²SCAN+rVV10": [-5.3, -2.0, 0.3], "optB88-vdW": [-1.8, 0.8, 2.7], "RPBE": [-5.2, -2.0, 0.3], "range": [3.5, 2.8, 2.4], "range_without_RPBE": [3.5, 2.8, 2.4]}}, "backward": {"rev-vdW-DF2_zero_point_change_to_the_top_eV": -0.02, "rev-vdW-DF2_prefactor_over_the_top_at_300_°C_per_s": "7.4e+12", "log10_rate_constant_per_s": {"rev-vdW-DF2": [-0.7, 1.7, 3.4], "r²SCAN+rVV10": [-2.0, 0.6, 2.4], "optB88-vdW": [-0.9, 1.5, 3.2], "RPBE": [-1.4, 1.2, 2.9], "range": [1.3, 1.1, 1.0], "range_without_RPBE": [1.3, 1.1, 1.0]}}}, "in_rev-vdW-DF2": {"apart": {"CHC*": "C to 2 Hf and 1 Si (×2)", "CH*": "C to 2 Hf and 1 Si", "C*": "C to 4 Hf and 1 Si"}, "along_the_path": {"before": {"eV_against_the_top_on_the_structures_mesh": -1.4, "parting_C1–C2_Å": 1.37, "bonded": "C to 2 Hf and 1 Si (×2)"}, "top": {"eV_against_the_top_on_the_structures_mesh": 0.0, "parting_C1–C2_Å": 2.27, "bonded": "C to 4 Hf and 1 Si; C to 2 Hf and 1 Si"}, "after": {"eV_against_the_top_on_the_structures_mesh": -0.17, "parting_C1–C2_Å": 3.12, "bonded": "C to 5 Hf and 1 Si; C to 2 Hf and 1 Si"}}, "at_the_top": {"bonds_to_the_slab_Å": {"C1–Si(s)": [1.81], "C1–Hf(s)": [2.1, 2.37, 2.47, 2.5], "C2–Si(s)": [1.96], "C2–Hf(s)": [2.11, 2.34]}, "own_bonds_Å": {"C2–H3": 1.1}, "bader_charge_e": -3.11, "bader_charges_e": {"C1": -1.9, "C2": -1.28, "H3": 0.07}, "work_function_eV": {"clean": 4.4, "with_it": 4.4}, "d_band_centre_of_the_bonded_atoms_when_clean_eV": 1.41, "largest_move_of_a_slab_atom_Å": 1.02, "wavenumbers_cm-1": "149i 266 372 398 550 571 689 825 3033", "structure_Å": "C1 0.00 0.00 -0.25; C2 1.85 -0.94 0.67; H3 1.57 -1.38 1.63; Hf(s) -0.12 0.90 -2.55; Hf(s) 0.45 -1.93 -0.92; Hf(s) 2.35 0.85 -0.33; Hf(s) -2.35 -0.28 -0.40; Si(s) -0.40 1.52 0.66; Si(s) 3.14 -1.71 -0.60"}}, "notes_on_the_results": {"doubts": ["C* moves an atom of the slab by 0.99 Å, so it doesn't simply lie on the face as that was cut.", "The top moves an atom of the slab by 1.02 Å, so it doesn't simply lie on the face as that was cut."]}, "run_times": ["a search for a fragment's poses with the learned potential PET-MAD (51 atoms): 76 s on 16 vCPUs (Intel Xeon).", "a search for a step's saddles with the learned potential PET-MAD (51 atoms): 382 s on 16 vCPUs (AMD EPYC).", "rev-vdW-DF2 search for a saddle and its ends in our DFT code, with the learned potential PET-MAD choosing the steps, 2 runs (51 atoms): 495 to 855 s each on 16 vCPUs (AMD EPYC, Intel Xeon).", "rev-vdW-DF2 relaxation of a slab in our DFT code (48 atoms): 69 s on 16 vCPUs (Intel Xeon).", "rev-vdW-DF2 single point on a slab in our DFT code, with a search for lower electronic states, 3 runs (48 to 51 atoms): 25 to 248 s each on 16 vCPUs (AMD EPYC, Intel Xeon).", "r²SCAN+rVV10 single point on a slab in our DFT code, with a search for lower electronic states, 2 runs (48 to 51 atoms): 90 to 138 s each on 16 vCPUs (AMD EPYC).", "optB88-vdW single point on a slab in our DFT code, with a search for lower electronic states, 2 runs (48 to 51 atoms): 50 to 195 s each on 16 vCPUs (AMD EPYC, Intel Xeon).", "RPBE single point on a slab in our DFT code, with a search for lower electronic states, 2 runs (48 to 51 atoms): 24 to 30 s each on 16 vCPUs (AMD EPYC).", "searches for saddles and their ends with a learned potential, and not DFT (51 atoms): 15 s on one shared H100.", "rev-vdW-DF2 force constants of an adsorbate by finite differences in our DFT code (51 atoms): 339 s on 16 vCPUs (Intel Xeon)."]}